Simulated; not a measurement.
{"formula": "C4H12O3P2", "space_group": "C2/c", "property": "effective masses", "method": {"name": "r²SCAN+rVV10 without spin–orbit coupling or phonons, as the bare bands' conductivity masses, averaged over each edge's carriers at 300 K", "program": "The DFT code and BoltzTraP2 26.3.1"}, "notes": ["A carrier's mass is the harmonic mean over directions.", "The distance to the next band is the least at one k-point, among the states within 0.1 eV of the edge.", "Values are capped at 50 mₑ. A heavier mass is only rough, and the interpolation's noise can make it far too light.", "The remaining notes are on the crystal's structure and ground state.", "In a crystal of molecules, the gap in r²SCAN+rVV10 was typically 35 to 45% narrower than by G₀W₀ in our tests."], "caution": "Some of these results are doubtful; see the notes after them.", "structure": {"cell": {"a": 7.886, "b": 8.48, "c": 11.989, "beta": 109.44}, "sites": [["C", "8f", -0.0001, 0.2059, 0.0315], ["C", "8f", 0.2597, 0.4101, 0.1876], ["H", "8f", 0.0157, 0.2627, 0.9537], ["H", "8f", 0.1047, 0.1168, 0.0641], ["H", "8f", 0.1328, 0.1516, 0.4922], ["H", "8f", 0.1596, 0.1957, 0.781], ["H", "8f", 0.209, 0.0402, 0.8871], ["H", "8f", 0.2865, 0.4959, 0.2589], ["P", "8f", 0.0269, 0.3586, 0.1379], ["O", "4e", 0, 0.2653, 0.25], ["O", "8f", 0.1009, 0.4924, 0.4001]], "relaxed_in": "r²SCAN+rVV10", "starting_structure": "a calculated one from the Materials Project"}, "values": {"electron_mass_mₑ": 0.62, "electron_masses_by_direction_mₑ": {"along b": 0.6, "at 5° from the normal to the bc plane": 0.61, "at 5° from c": 0.67}, "electron_density_of_states_mass_mₑ": 0.61, "effective_density_of_conduction_states_at_300_K_per_cm3": 1.2e+19, "conduction_bottom_at": "Γ", "distance_to_the_next_conduction_band_eV": 0.38, "hole_mass_mₑ": 9.5, "hole_masses_by_direction_mₑ": {"at 18° from [101]": 4.1, "at 7° from [10−1]": 18, "along b": "over 50"}, "hole_density_of_states_mass_mₑ": 13, "effective_density_of_valence_states_at_300_K_per_cm3": 1.1e+21, "valence_top_at": "Γ", "distance_to_the_next_valence_band_eV": 0.0}, "ground_state": {"method": "r²SCAN+rVV10", "program": "dft", "energy_above_hull_meV_per_atom": 0, "magnetic_order": "none"}, "notes_on_the_results": {"notes": ["Holes, whose edge lies at Γ: 4.06 mₑ at 18° from [101], 17.5 at 7° from [10−1] and 81 along b, with a harmonic mean of 9.50. Their density-of-states mass, with all bands and valleys, is 12.7 mₑ. At the edge's own wavevector, the next band lies 0.23 eV lower. Among the states within 0.1 eV of the edge, that vertical distance falls to zero.", "The remaining notes are on the crystal's structure and ground state.", "Learned potentials relaxed some other structures of this formula and put them higher, and DFT didn't calculate them, so one may still be lower."], "on_the_method": {"known_error": "We have no test on crystals of molecules or on bands as narrow as its holes', whose masses depend strongly on the functional, and whose real carriers often hop as small polarons."}}, "run_times": {"this_property": ["r²SCAN+rVV10 single point with band energies, 5 runs (42 atoms, 24 k-points): from 10 s (bands at 44 k-points) to 30 s (bands at 289 k-points) on 16 vCPUs (AMD EPYC), summing to 2.0 min.", "BoltzTraP2, band interpolation and Boltzmann transport (42 atoms, 8 bands, 558 irreducible k-points): 6 s on 4 vCPUs (AMD EPYC).", "Together these used 32 vCPU-minutes."]}}